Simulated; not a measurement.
{"formula": "CoPSe", "space_group": "Pbca", "property": "surface energy and band edges", "of": {"face": "(0 0 1)", "termination": "Se, with Co at 0.63 Å beneath it as cut"}, "method": {"name": "r²SCAN on a slab, with HSE06 for the band edges that are marked so", "program": "dft", "known_error": "In our tests on ten faces, ionisation energies were on average 0.4 eV off in HSE06 and 0.8 in r²SCAN, and up to 1.1 and 1.7 too low (MgO), and seven faces' affinities 0.3 and 0.4 eV off on average, and up to 0.9 and 1.2; the surface energy is untested."}, "notes": ["The slab has no spin, so any moment that Co would take up at the face is left out.", "The band edges are the crystal's own, and leave out the face's states in the gap.", "The cut breaks 12.7 Co–Se (2.43 Å) bonds per nm², for the two new faces together.", "The slab is bare and stoichiometric. A learned potential (PET-OMat) chose its cut and starting positions, from which r²SCAN relaxed it, with its middle held. A reconstruction may have been missed."], "caution": "Some of these results are doubtful; see the notes after them.", "values": {"surface_energy_J_per_m2": 0.68, "ionisation_energy_eV": 5.28, "electron_affinity_eV": 4.42, "ionisation_energy_hse06_eV": 5.54, "electron_affinity_hse06_eV": 4.07, "gap_at_face_eV": 0.52, "filled_surface_states_above_valence_top_eV": 0.19, "empty_surface_states_below_conduction_bottom_eV": 0.15, "tensile_surface_stress_averaged_over_directions_N_per_m": 0.3, "outer_atoms_move_out_from_slab_middle_A": {"Se": -0.05}}, "structure": {"cell": {"a": 5.577, "b": 5.659, "c": 11.191}, "sites": [["Co", "8c", 0.0135, 0.1787, 0.1198], ["P", "8c", 0.1264, 0.6807, 0.5648], ["Se", "8c", 0.1184, 0.0703, 0.3237]], "relaxed_in": "r²SCAN", "starting_structure": "a calculated one from the Materials Project", "slab": {"atoms": 48, "thickness_A": 22.4, "surface_cell": {"a": 5.58, "b": 5.66, "gamma": 90.0}}}, "ground_state": {"method": "r²SCAN", "program": "dft", "energy_above_hull_meV_per_atom": 0, "magnetic_order": "none"}, "notes_on_the_results": {"notes": ["The band edges in HSE06 rest on its gap for the crystal, of 1.47 eV. If this gap lies between the filled and the empty d levels of Co, HSE06 may overstate it, since in pyrite it sets such levels over 1 eV farther apart than GW does (Zhang and Jiang, 2021, Front. Chem. 9, 747972).", "The remaining notes are on the crystal's structure and ground state.", "At its size, the gap in r²SCAN is typically 20 to 40% too narrow, by our tests, and can be under half the real one."]}, "run_times": {"this_property": ["The learned potential PET-OMat, first guess at the structure, which DFT may not use (24 atoms): 12 s on 4 vCPUs (AMD EPYC).", "The learned potential PET-OMat, screening and relaxations of candidate slabs, 4 runs: from 46 s (at most 128 atoms, 1 face) to 4.5 min (at most 128 atoms, 13 faces) on 16 vCPUs (AMD EPYC), summing to 9.2 min.", "r²SCAN relaxation in a fixed cell, 6 runs (cell with vacuum): from 20 s (24 atoms, 16 k-points, 6 steps) to 47 s (72 atoms, 8 k-points, 5 steps) on 16 vCPUs (AMD EPYC), summing to 3.6 min.", "r²SCAN single point, 5 runs: from 13 s (24 atoms, 9 k-points, cell with vacuum) to 36 s (24 atoms, 30 k-points, cell with vacuum) on 4 vCPUs (AMD EPYC), summing to 2.4 min.", "r²SCAN single point, 7 runs: from 11 s (48 atoms, 6 k-points, cell with vacuum) to 49 s (72 atoms, 18 k-points, cell with vacuum) on 16 vCPUs (AMD EPYC), summing to 3.4 min.", "r²SCAN single point with band energies, 3 runs (cell with vacuum): from 78 s (48 atoms, 30 k-points, bands at 28 k-points) to 2.1 min (72 atoms, 15 k-points, bands at 18 k-points) on 16 vCPUs (AMD EPYC), summing to 4.9 min.", "r²SCAN single point with band energies, 2 runs (24 atoms, bands at 1 k-point): 24 s (64 k-points) and 25 s (75 k-points) on 4 vCPUs (AMD EPYC).", "HSE06 single point with band energies (24 atoms, 75 k-points, bands at 6 k-points): 55 s on 32 vCPUs (AMD EPYC).", "HSE06 single point, 3 runs (cell with vacuum): from 39 s (24 atoms, 9 k-points) to 2.4 min (48 atoms, 6 k-points) on 16 vCPUs (AMD EPYC), summing to 5.4 min.", "Together these used 7.8 vCPU-hours.", "These runs were for 3 cuts of its faces together."]}}